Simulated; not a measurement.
{"formula": "Sr3As2", "space_group": "Pnma", "property": "refractive index and optical absorption", "method": {"name": "r²SCAN+rVV10 by independent particles, moved to HSE06's gap, without excitons, local fields, phonons or spin–orbit coupling", "program": "dft", "known_error": "In our tests on 54 crystals with direct gaps over 1.2 eV, it missed the refractive index measured below the gap by 3% on average, while Abbe numbers were about a quarter too high, and absorption near the edge was often only half the measured."}, "notes": ["The onsets share the error of HSE06's gap. In our tests on 150 semiconductors to which it gave 1 to 4 eV, HSE06 missed the measured gap by 0.3 eV on average, and was up to about 1 eV too narrow in ionic ones.", "The remaining notes are on the crystal's structure and ground state.", "The gap in r²SCAN+rVV10 is typically 20 to 30% too narrow, by our tests."], "caution": "Some of these results are doubtful; see the notes after them.", "values": {"refractive_index_at_long_wavelengths": 2.79, "electronic_permittivity": 7.8, "refractive_index_at_589_nm": 3.35, "refractive_index_at_589_nm_by_polarisation": {"along a": 3.55, "along b": 3.05, "along c": 3.45}, "birefringence_at_long_wavelengths": 0.016, "birefringence_at_589_nm": 0.501, "abbe_number": null, "onset_of_direct_absorption_at_1_per_μm_eV": 1.58, "onset_above_band_gap_eV": 0.16, "onset_of_direct_absorption_at_10_per_μm_eV": 2.24, "direct_absorption_at_589_nm_per_μm": 7.4, "efficiency_of_an_ideal_solar_cell_0.5_μm_thick_by_direct_absorption_percent": 27.3}, "structure": {"cell": {"a": 8.126, "b": 4.536, "c": 17.212}, "sites": [["Sr", "4c", 0.0178, 0.25, 0.106], ["Sr", "4c", 0.1425, 0.25, 0.7172], ["Sr", "4c", 0.369, 0.25, 0.9363], ["As", "4c", 0.1537, 0.25, 0.3007], ["As", "4c", 0.2681, 0.25, 0.5448]], "relaxed_in": "r²SCAN+rVV10", "starting_structure": "a guess, made by putting other elements into another crystal's structure, and relaxing or resizing it with learned potentials"}, "ground_state": {"method": "r²SCAN+rVV10", "program": "dft", "energy_above_hull_meV_per_atom": 0, "magnetic_order": "none"}, "notes_on_the_results": {"notes": ["Every transition is moved up by 0.21 eV, which makes the least direct gap 1.42 eV, as in HSE06. That is also its band gap.", "The transition across r²SCAN+rVV10's least direct gap, at Γ, is forbidden or nearly so: its Kane energy 2|p|²/m is under 0.01 eV. The first transition at that point whose mean Kane energy is 1 eV or more lies 0.17 eV higher.", "Some polarisation reaches 1 per μm at 1.55 eV, and at 1.70 eV all of them do, a spread of 0.15 eV. By axis, it is first reached at 1.70 eV along a, 1.55 eV along b and 1.69 eV along c.", "Up to 8 eV, the mean ε₂, smoothed, has peaks of 10 at 3.0 eV and 8.3 at 5.0 eV.", "Light of 589 nm lies above the direct gap, so the index there is the real part of a complex one, which we haven't tested and which can change fast with the wavelength. The mean index rises by 0.2518 from 656 to 486 nm, for an Abbe number of 9.4, which doesn't count, since the crystal absorbs at or near those wavelengths.", "Sunlight (AM1.5G) offers 32.1 mA/cm² above the band gap of 1.42 eV, of which a film 500 nm thick on a mirror, with no reflection at its front, absorbs 26.5. With only the radiative loss of a perfect absorber with that gap, a film's efficiency would be 27.3%."]}, "run_times": {"this_property": ["HSE06 single point with band energies (20 atoms, 24 k-points, bands at 5 k-points): 46 s on 32 vCPUs (AMD EPYC).", "r²SCAN+rVV10 single point with independent-particle optics (20 atoms, 24 k-points, 170 empty bands): 3.9 min on 16 vCPUs (AMD EPYC).", "r²SCAN+rVV10 single point with independent-particle optics (20 atoms, 24 k-points, 1 k-point for the optics, 93 empty bands): 71 s on 4 vCPUs (AMD EPYC).", "Together these used 91 vCPU-minutes."]}}